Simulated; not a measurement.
{"molecule": "THF", "what": "The cross section and rate for the ionisation of tetrahydrofuran by electrons, with its polarisability, in the gas", "formula": "C4H8O", "smiles": "C1CCOC1", "about": "Each species is calculated as one molecule in vacuum, in its lowest form found. Molecules are chosen to fill series, and some have never been made.", "series": ["The ions of ethers, in the gas"], "method": {"structure": "The lowest form found of the neutral, a singlet, from starts that the learned potential OrbMol-v2 proposed. It was relaxed in ωB97X-D3(BJ), in PySCF.", "cross_section": "The binary-encounter-Bethe (BEB) model of Kim and Rudd (Phys. Rev. A 50, 3954), a formula with no fitted constant, on the binding and kinetic energies of Hartree–Fock orbitals from PySCF 2.15.1. Those are in def2-TZVP. The level with the largest share (98%) of the orbital that ωB97X-D3(BJ)'s ion lacks is moved to ωB97M-V's vertical ionisation energy, as is any that lies above that, and the others keep Hartree–Fock's energies, which are often too deep. The rates depend strongly on those levels, so they're rougher than the peak. It's the total over all the ions that a collision gives, but leaves out excitation followed by autoionisation. Orbitals of like energies are listed together.", "on_G₀W₀'s_levels": "The same sum, on ωB97X-D3(BJ)'s orbitals in that basis, with their binding energies from PySCF's G₀W₀ (density-fitted, by analytic continuation), and with no level moved. Each estimates a band of the photoelectron spectrum, without spin–orbit coupling, though beyond about 20 eV a real band often breaks up into satellites. Levels that DFT puts deeper than 40 eV only keep DFT's energies, and are marked so. A level's make-up is Löwdin's, in the free atoms' orbitals.", "dipole_and_polarisability": "ωB97M-V without its VV10 term, in PySCF, with all electrons in x2c-TZVPPall and diffuse functions. The polarisability is the electronic part alone, from the dipole in small static fields."}, "checks_against_measurements": ["On 13 measured peak cross sections of main-group molecules (etchants, CO2 and halides of Si, Ga, Ge and Sn), BEB on Hartree–Fock's levels is off by a mean of 1.54 Å² (20.6%), and it misses the limits that were set beforehand (20% in values, 50% in their differences, and 85% of those with the right sign). Its mean signed error is -9.8%, and its largest is 3.71 Å². Its differences between related molecules are 38% off, and 10 of the 11 that are clearly not zero have the right sign. On those 13, BEB on G₀W₀'s levels is off by 22.7%, and misses the limits too. On 7 more (alcohols, oxides of nitrogen and C2H2), which are too few to judge, the two are off by 12.5% and 20.6%, or 16.1% and 19.5% with a rough value for SiMe4.", "The rates, and the cross sections away from the peak, aren't checked.", "On 240 measured photoelectron bands up to 20 eV, of 50 small closed-shell molecules with no metal (matched in order), G₀W₀ is off by a mean of 0.24 eV (1.6%) and at most 1.0 eV, which passes the limit of 3% that was set beforehand. On 58 measured first bands of closed shells, many with heavy atoms, G₀W₀ is off by a mean of 0.15 eV (1.3%) and at most 0.5 eV, which passes the limit of 3% that was set beforehand. Radicals' aren't checked.", "On 16 measured polarisabilities (of hydrides, halides, three metallocenes and OsO4), ωB97M-V is off by a mean of 0.31 Å³ (3.6%), which passes the limit of 6% that was set beforehand, as do its trends. Its mean signed error is -2.2%, and its largest is 0.93 Å³. Its differences between related molecules are 11% off, and 23 of the 23 that are clearly not zero have the right sign."], "vertical_ionisation_energy_eV": {"ωB97M-V": 9.46, "PBE0-D3(BJ)": 9.3, "r²SCAN-D4": 9.15, "B2GP-PLYP-D3(BJ)": 9.57, "CCSD(T)": 9.64}, "Hartree–Fock_orbitals_[binding_eV,kinetic_eV,electrons]": [[11.1, 52.8, 2, "moved to the ionisation energy"], [12.6, 47.6, 2], [12.9, 30.1, 2], [13.4, 35.1, 2], [13.7, 41.9, 2], [15.2, 39.1, 2], [15.9, 26.8, 2], [16.1, 41.5, 2], [18.3, 33.6, 2], [18.5, 29.4, 2], [21.9, 38.6, 4], [26.9, 39.5, 2], [28.8, 40.7, 2], [37.1, 65.1, 2], [306.1, 436.0, 8], [559.0, 794.4, 2]], "BEB_cross_section_Å²": {"10 eV": 0.0573, "12 eV": 0.282, "15 eV": 1.06, "20 eV": 3.25, "30 eV": 6.97, "50 eV": 10.4, "70 eV": 11.3, "100 eV": 11.2, "200 eV": 9.14, "500 eV": 5.46, "1000 eV": 3.33}, "its_peak": {"eV": 81, "Å²": 11.4}, "BEB_rate_coefficient_for_Maxwellian_electrons_m³_per_s": {"kT = 2 eV": {"value": 1.9e-16, "with_the_methods'_highest_and_lowest_ionisation_energies": [1.7e-16, 2.1e-16]}, "kT = 3 eV": {"value": 1.6e-15, "with_the_methods'_highest_and_lowest_ionisation_energies": [1.6e-15, 1.8e-15]}, "kT = 5 eV": {"value": 1.2e-14, "with_the_methods'_highest_and_lowest_ionisation_energies": [1.2e-14, 1.2e-14]}, "kT = 10 eV": {"value": 6.9e-14, "with_the_methods'_highest_and_lowest_ionisation_energies": [6.8e-14, 7e-14]}}, "on_G₀W₀'s_levels": {"G₀W₀_levels_[binding_eV,kinetic_eV,electrons,make-up]": [[9.8, 56.7, 2, "67% O 2p, 22% H 1s"], [11.6, 55.6, 2, "50% O 2p, 38% C 2p"], [12.3, 30.4, 2, "52% C 2p, 46% H 1s"], [12.7, 37.3, 4, "70% C 2p, 20% H 1s"], [14.3, 36.8, 2, "48% C 2p, 28% H 1s"], [15.0, 35.3, 4, "55% C 2p, 25% H 1s"], [16.8, 33.0, 2, "53% C 2p, 22% H 1s"], [17.1, 28.2, 2, "62% C 2p, 20% H 1s"], [19.8, 40.9, 2, "31% C 2s, 30% C 2p"], [19.9, 38.3, 2, "30% C 2p, 29% C 2s"], [23.8, 40.9, 2, "53% C 2s, 21% H 1s"], [25.0, 42.3, 2, "53% C 2s"], [31.2, 64.5, 2, "54% O 2s, 20% C 2s"], [280.1, 435.5, 8, "99% C 1s", "DFT's"], [522.6, 793.8, 2, "100% O 1s", "DFT's"]], "BEB_cross_section_Å²": {"10 eV": 0.0187, "12 eV": 0.239, "15 eV": 1.3, "20 eV": 3.9, "30 eV": 8.06, "50 eV": 11.7, "70 eV": 12.6, "100 eV": 12.4, "200 eV": 9.98, "500 eV": 5.92, "1000 eV": 3.61}, "its_peak": {"eV": 78, "Å²": 12.6}, "BEB_rate_coefficient_for_Maxwellian_electrons_m³_per_s": {"kT = 2 eV": 2e-16, "kT = 3 eV": 1.9e-15, "kT = 5 eV": 1.4e-14, "kT = 10 eV": 7.9e-14}, "agreement": "Its first level, at 9.79 eV, is 4% above ωB97M-V's vertical ionisation energy. Its peak is 11% above that on Hartree–Fock's levels, and its rate at kT = 3 eV is 16% above theirs."}, "in_ωB97M-V": {"dipole_moment_D": 1.82, "mean_polarisability_Å³": 7.8}, "atoms_in_ωB97X-D3(BJ)_Å": "C 0.000 0.000 0.000; C -1.331 0.088 0.750; C -1.485 1.598 0.920; O -0.160 2.120 1.036; C 0.796 1.126 0.659; H 0.494 -0.979 0.087; H -0.151 0.212 -1.071; H -2.174 -0.370 0.210; H -1.249 -0.403 1.734; H -1.981 2.049 0.040; H -2.057 1.881 1.818; H 1.323 0.765 1.563; H 1.540 1.585 -0.011", "run_times": ["ωB97X-D3(BJ) relaxations of a neutral species, with its vibrations, and its single points in four functionals and with spin–orbit coupling, and its ions at that structure, its Hartree–Fock orbitals and its dipole in small fields, in PySCF (13 atoms): 278 s on 4 vCPUs (AMD EPYC).", "ωB97X-D3(BJ) single points of a neutral and its cation, with the neutral's Hartree–Fock orbitals and G0W0 levels, in PySCF (13 atoms): 31 s on 4 vCPUs (AMD EPYC)."]}